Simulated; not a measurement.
{"formula": "Cs2TeI6", "space_group": "Fm-3m", "property": "relaxed structure and ground state", "method": {"name": "LDA", "program": "dft", "in_general": "The crystal is relaxed with density functional theory in a plane-wave PAW code, using LDA, the local density approximation, with spin. DFT starts from a learned potential's guess (PET-MAD or PET-OMat) where that lies near the starting structure, and from the starting structure too where the guess goes far. A few collinear magnetic orders are tried wherever a moment survives, and the relaxation keeps the starting symmetry unless such an order lowers it. All this is at 0 K, for perfectly ordered crystals, without zero-point energy, spin–orbit coupling, a Hubbard U or long-range dispersion forces.", "caveats": ["Spin–orbit coupling, which is left out, may narrow this gap. In our tests on 207 iodides, pooled over methods from PBE and r²SCAN to hybrids and G₀W₀, it took 0.2 eV off the gap in the median, and up to 0.5.", "Its PAW files were made for PBE, and in tests two programs' LDA formation energies typically differed by 0.01 eV per atom, and by 0.02 in oxides."]}, "values": {"volume_Å3_per_atom": 40.52, "density_g_per_cm3": 5.26, "formation_energy_eV_per_atom": -0.833, "band_gap_eV": 0.93, "least_direct_gap_eV": 1.35, "magnetic_order": "none"}, "structure": {"cell": {"a": 11.341}, "sites": [["Cs", "8c", 0.25, 0.25, 0.25], ["Te", "4a", 0, 0, 0], ["I", "24e", 0.2565, 0, 0]], "relaxed_in": "LDA", "starting_structure": "a calculated one from the Materials Project", "before_relaxation": {"space_group": "Fm-3m", "cell": {"a": 11.865}, "sites": [["Cs", "8c", 0.25, 0.25, 0.25], ["Te", "4a", 0, 0, 0], ["I", "24e", 0.2493, 0, 0]]}}, "measured": ["Measured at an unlisted temperature: a = 11.700 Å (Manojlovic, Bulletin of the Institute of Nuclear Sciences Boris Kidrich 6, 149, 1956; COD 1534979). The relaxed volume is 8.9% smaller. Only the cell is compared, since that entry's coordinates are uncertain."], "notes_on_the_results": {"notes": ["Relaxed Cs₂TeI₆: space group Fm-3m, 9 atoms in the primitive cell, 40.52 Å³ per atom, 5.26 g/cm³", "Neighbours: Cs has 12 I at 4.01 Å [CsI₁₂ cuboctahedron]. Te has 6 I at 2.91 Å [TeI₆ octahedron]. I has 1 Te at 2.91 Å and 4 Cs at 4.01 Å.", "Formation energy: −0.833 eV per atom, from bcc Cs (space group Im-3m), trigonal Te (space group P3_121) and solid I₂ (space group Cmce).", "Magnetism: no moments survive from a start with parallel spins.", "Band gap (LDA): 0.93 eV, indirect, from Γ to L. The least direct gap is 1.35 eV, at L. Spin–orbit coupling, which is left out, may narrow this gap. In our tests on 207 iodides, pooled over methods from PBE and r²SCAN to hybrids and G₀W₀, it took 0.2 eV off the gap in the median, and up to 0.5."]}, "run_times": {"this_calculation": ["LDA single point (9 atoms, 3×3×3 k-mesh, spin-polarised): 5 s on 4 vCPUs (Intel Xeon).", "LDA relaxation, 2 runs (9 atoms): 23 s (3×3×3 k-mesh, 7 steps) and 28 s (5×5×5 k-mesh, 5 steps) on 4 vCPUs (Intel Xeon).", "LDA single point with band energies, 2 runs (9 atoms, 3×3×3 k-mesh): 12 s (bands at 13 k-points) and 23 s (bands at 22 k-points) on 4 vCPUs (Intel Xeon).", "Together these used 6.1 vCPU-minutes."]}}